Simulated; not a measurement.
{"formula": "Ca3ZrSi2O9", "space_group": "P2_1/c", "property": "point defect", "of": {"defect": "N on O's site", "site": ["O", "4e", 0.3834, 0.6063, 0.7265]}, "method": {"name": "DD-RSH-CAM supercell at one k-point, with the atoms held where r²SCAN left them after a search in PBEsol, and corrected for its size", "program": "VASP 6.6.1, with our DFT code for the band gap and the permittivities, and pydefect 0.10.1 for the correction", "known_error": "Four deep acceptors' levels were 0.4 to 1.2 eV deeper than measured."}, "notes": ["VASP then ran DD-RSH-CAM on three of the defect's structures and on the perfect cell, with the atoms held. Those are the states that were stable in r²SCAN or might become so, and the hybrid hasn't tested any other charge. The valence-band top is the perfect cell's highest level, moved by r²SCAN's step from its k-point to the true top, and the gap of 8.4 eV is DD-RSH-CAM's by our DFT code. DD-RSH-CAM's share of exact exchange falls from 100% at short range to 32% at long range, which is the inverse of the crystal's electronic permittivity, and is half way between at 0.3 Å. Where a band edge is made of d levels whose shell isn't full, DD-RSH-CAM's gap can be far too wide: by 1 to 3 eV in the monoxides from MnO to NiO (Liu et al., 2020, J. Phys.: Condens. Matter 32, 015502). In our tests it is 0.7 eV too wide in TiO₂, whose shell is empty, and in LiCoO₂, whose cobalt has no moment, it is 6.5 eV where HSE06 gives 4.2.", "Each charge's spin was chosen at a k-point that splits degenerate levels, and in PBEsol unless another came close there, so a higher one may be the true one. Only the nearest neighbours are listed, so longer bonds may be left out.", "The remaining notes are on the crystal's structure and ground state.", "The gap in r²SCAN is typically 20 to 30% too narrow, by our tests."], "caution": "Some of these results are doubtful; see the notes after them.", "structure": {"cell": {"a": 7.374, "b": 10.181, "c": 10.425, "beta": 91.09}, "sites": [["Ca", "4e", 0.1183, 0.1721, 0.0883], ["Ca", "4e", 0.3646, 0.0788, 0.3871], ["Ca", "4e", 0.3732, 0.6955, 0.4003], ["Zr", "4e", 0.1228, 0.5643, 0.1149], ["Si", "4e", 0.1674, 0.6234, 0.6833], ["Si", "4e", 0.4017, 0.1352, 0.809], ["O", "4e", 0.0856, 0.0047, 0.2532], ["O", "4e", 0.095, 0.111, 0.511], ["O", "4e", 0.1063, 0.7363, 0.2436], ["O", "4e", 0.1418, 0.6191, 0.5308], ["O", "4e", 0.3061, 0.5002, 0.2631], ["O", "4e", 0.3425, 0.6083, 0.0154], ["O", "4e", 0.3557, 0.235, 0.2246], ["O", "4e", 0.3792, 0.1679, 0.9585], ["O", "4e", 0.3834, 0.6063, 0.7265]], "relaxed_in": "r²SCAN", "starting_structure": "a measured one from the Crystallography Open Database"}, "values": {"host_band_gap_eV": 8.35, "stable_charges": [1, 0, -1], "transition_levels": [{"charges": "+1/0", "above_valence_band_eV": 2.22, "below_conduction_band_eV": 6.13}, {"charges": "0/-1", "above_valence_band_eV": 3.63, "below_conduction_band_eV": 4.72}]}, "ground_state": {"method": "r²SCAN", "program": "our DFT code", "energy_above_hull_meV_per_atom": 0, "magnetic_order": "none"}, "notes_on_the_results": {"notes": ["Charges from +1 to −1 were calculated, in a supercell of 120 atoms whose images lie 12.6 Å apart. There, at one mean-value k-point, away from Γ, VASP relaxed twelve defect structures with PBEsol, and then, with r²SCAN, the best at each charge that the defect held. A relaxation stops, often at its first step in the second functional, once it is predicted to gain under 4 meV more in the first or 8 meV in the second, and that gain is counted. One that runs out of steps may have up to 50 meV left. The size correction (after Kumagai and Oba) uses a static permittivity of 10.1 to 12.6 by axis. Of three sites it is on the one that is lowest at a charge of −1, by 0.96 and 1.03 eV in PBEsol. Its other charges were started only there, and on another site its levels may differ. Of the nine sites that O has, only three were calculated.", "As the Fermi level rises through the gap, the defect's charge goes from +1 to 0, then −1. (+1/0) lies 2.22 eV above the valence-band top and 6.13 eV below the conduction-band bottom. (0/−1) lies 3.63 eV above the valence-band top and 4.72 eV below the conduction-band bottom.", "Counting from the valence-band top, the study from r²SCAN's energies, in HSE06's gap of 6.3 eV, has (+1/0) at 1.14 eV; (0/−1) at 2.21 eV. That puts (+1/0) 5.19 eV and (0/−1) 4.13 eV below HSE06's conduction-band bottom.", "At a charge of −1, it has 2 Si at 1.66 Å and 1 Ca at 2.38 Å, where O had 2 Si at 1.66 Å and 1 Ca at 2.53 Å. At a charge of 0, with one unpaired electron and 74% of the atoms' spin on one N, it has 2 Si at 1.71 Å and 1 Ca at 2.54 Å, where O had 2 Si at 1.66 Å and 1 Ca at 2.53 Å. At a charge of +1, with two unpaired electrons and 68% of the atoms' spin on one N, it has 2 Si at 1.74 Å, where O had 2 Si at 1.66 Å.", "At a charge of +1, DD-RSH-CAM leaves a force of 2.1 eV/Å, net of any in the perfect cell, on an atom, so that state might gain up to some tenths of an eV by relaxing."]}, "run_times": {"this_property": ["Our DFT code, r²SCAN DFPT permittivity and Born charges with their ground state (60 atoms, 12 k-points, further k-points of its own for the field's response): 42 s on 16 vCPUs (AMD EPYC).", "Our DFT code, RPA@r²SCAN dielectric matrix at one q-point with its ground state (60 atoms, 2 k-points, 3,264 empty bands, 100 eV screening cutoff): 8.1 min on 16 vCPUs (AMD EPYC).", "Our DFT code, DD-RSH-CAM single point (60 atoms, 12 k-points): 5.3 min on 32 vCPUs (AMD EPYC).", "Our DFT code, DD-RSH-CAM's screened stand-in single point with band energies (60 atoms, 12 k-points, bands at 4 k-points): 7.5 min on 32 vCPUs (AMD EPYC).", "Our DFT code, r²SCAN single point (60 atoms, 12 k-points): 11 s on 16 vCPUs (AMD EPYC).", "Our DFT code, HSE06 single point with band energies (60 atoms, 12 k-points, bands at 4 k-points): 5.7 min on 32 vCPUs (AMD EPYC).", "Our DFT code, r²SCAN single point with band energies (60 atoms, 36 k-points, bands at 4 k-points): 20 s on 16 vCPUs (AMD EPYC).", "Our DFT code, r²SCAN DFPT Γ-point phonons, permittivity and Born charges with their ground state (60 atoms, 12 k-points, further k-points of its own for the field's response): 5.7 min on 16 vCPUs (AMD EPYC).", "pydefect, finite-size charge corrections, 13 runs: 2 to 4 s each on 4 vCPUs, summing to 34 s.", "Its runs, timed or not, include those on the perfect crystal, and the semilocal search for the defect's structures."]}}